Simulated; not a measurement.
{"formula": "C12H12CdI2N6", "space_group": "P-1", "property": "spin–orbit splittings at the band edges", "method": {"name": "r²SCAN with spin–orbit coupling", "program": "dft", "known_error": "In our tests on 11 semiconductors with no atom heavier than tellurium, r²SCAN's split-off energies were typically 5% under the measured ones (in Carrier and Wei, arXiv:cond-mat/0403409), while its gaps are usually too narrow, and its spin splittings have had only one test against measurement (Sakano et al., arXiv:1205.3005)."}, "notes": ["The bands, and so the gap, were made self-consistent with spin–orbit coupling, with no atom moved.", "The crystal has an inversion, which with time reversal keeps every level twofold, so no band's spins are split.", "Coordinates of k are in the reciprocal axes of the conventional cell.", "The remaining notes are on the crystal's structure and ground state.", "The gap in r²SCAN+rVV10 is typically 20 to 30% too narrow, by our tests."], "values": {"r²SCAN_gap_without_the_coupling_eV": 1.63, "r²SCAN_gap_with_the_coupling_eV": 1.54, "valence_top_at": "zone-boundary point k = (0, 0.5, 0)", "conduction_bottom_at": "zone-boundary point k = (0, 0.5, 0)", "valence_spin_splitting_meV": 0, "valence_spin_splitting_coefficient_α_eV_Å": 0, "conduction_spin_splitting_meV": 0, "conduction_spin_splitting_coefficient_α_eV_Å": 0}, "structure": {"cell": {"a": 4.063, "b": 7.872, "c": 12.34, "alpha": 91.58, "beta": 92.91, "gamma": 97.23}, "sites": [["Cd", "1a", 0, 0, 0], ["C", "2i", 0.0138, 0.6558, 0.8379], ["C", "2i", 0.0005, 0.4434, 0.2575], ["C", "2i", 0.1505, 0.1233, 0.2587], ["C", "2i", 0.1795, 0.227, 0.3537], ["C", "2i", 0.26, 0.2675, 0.5587], ["C", "2i", 0.3009, 0.1655, 0.4582], ["N", "2i", 0.0562, 0.1828, 0.1637], ["N", "2i", 0.0963, 0.3862, 0.3529], ["N", "2i", 0.442, 0.0271, 0.4511], ["H", "2i", 0.0665, 0.4275, 0.7442], ["H", "2i", 0.0177, 0.3134, 0.5557], ["H", "2i", 0.0867, 0.6069, 0.9155], ["H", "2i", 0.2051, -0.0078, 0.2603], ["H", "2i", 0.2977, 0.1934, 0.6303], ["H", "2i", 0.4434, 0.3827, 0.5636], ["I", "2i", 0.5146, 0.2222, 0.9012]], "relaxed_in": "r²SCAN+rVV10", "starting_structure": "a measured one from the Crystallography Open Database"}, "ground_state": {"method": "r²SCAN+rVV10", "program": "dft", "energy_above_hull_meV_per_atom": 249, "magnetic_order": "none"}, "notes_on_the_results": {"notes": ["Without the coupling, neither edge is a threefold level that lies clear of the other bands, so no split-off energy is given."]}, "run_times": {"this_property": ["r²SCAN single point, 2 runs (33 atoms): 6 s (30 k-points) and 21 s (112 k-points) on 16 vCPUs (AMD EPYC).", "r²SCAN single point with band energies, 2 runs (33 atoms, 30 k-points): 13 s (bands at 24 k-points) and 17 s (bands at 124 k-points) on 16 vCPUs (AMD EPYC).", "r²SCAN+SOC single point with band energies (33 atoms, 30 k-points, with a search for the band edges over many further k-points): 28 s on 16 vCPUs (AMD EPYC).", "Together these used 23 vCPU-minutes."]}}